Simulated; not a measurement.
{"material": "amorphous SiO₂/largely crystalline HfO₂ with an oxide layer of 75% Ti and 25% Te", "family": "dipole layers between amorphous silica and largely crystalline hafnia", "design": {"dopant": "Ti", "codopant": "Te", "share": 25}, "added_cations_1e14_per_cm2": {"Te": 1.81, "Ti": 5.44}, "method": "Learned potentials made this structure. NEP89 quenched the two films, and PET-MAD relaxed them, and then, with every mass set to 25 u, melted the middle of the stack at 5000 K, held it at 3200 K for 4.5 ps, cooled it to 1400 K in 9 ps and then to 100 K, and relaxed it. r²SCAN at 500 eV (PAW, Γ point, dipole correction) then relaxed it for up to 12 steps, towards 0.12 eV/Å. Atoms tagged 0 stayed where the potentials put them, and those tagged 2 moved as one body. The undoped stacks' and crystalline oxides' values were calculated beforehand in the DFT code, with the same PAW files. A threshold shift is the vacuum step of a blank, which is the same stack with a layer of HfO₂, less this stack's.", "check_against_measurements": "This method missed its check: for six elements, differences between mean shifts were 0.32 V off, where 0.25 was allowed and predicting no change gives 0.44. That supports a large change's direction, and not its size. The other quantities are unchecked. No measured shift was compared for Te. Measured with Ti alone, in other stacks: about +0.25 V for 1 nm of its oxide (Maeng et al., Applied Physics Letters 96, 082905, 2010).", "limits": "There is no silicon channel, gate metal or fixed charge, and the layer was put at the interface by hand. The potentials have no explicit long-range electrostatics. PET-MAD's energies favour large dipoles more than r²SCAN's do, so it probably exaggerates differences between layers. The slab's free faces can set its gap. The melt's height is fixed by an assumed volume for each oxide, which the added thickness mostly repeats.", "note": "This is one small glass. Its step scatters from glass to glass by 0.6 to 1.2 V, depending on the layer, so only the mean of many is a prediction. A state's shares are as the DFT code divides it among the atoms, and another division would give other shares.", "zero_of_the_shifts": "The blank only adds HfO₂ to HfO₂, which should shift nothing, yet its vacuum step lies 0.26 ± 0.05 V from that of the stack with no layer, for an unknown cause. So the zero of these shifts is unsure by about that much, and those from the blank were mostly more negative than the measured ones.", "threshold_shift_of_all_cells_V": {"mean": -0.373, "standard_error": 0.063, "cells": 126, "mean_from_the_stack_with_no_layer": -0.104}, "r2SCAN": {"vacuum_step_hafnia_less_silica_eV": -1.846, "slab_gap_eV": 3.354, "highest_filled_state_shares": {"Si": 0.0, "O": 0.95, "Hf": 0.05, "Te": 0.0, "Ti": 0.0}, "lowest_empty_state_shares": {"Si": 0.01, "O": 0.22, "Hf": 0.04, "Te": 0.03, "Ti": 0.7}, "threshold_shift_V": 0.579, "largest_force_left_eV_per_angstrom": 0.097, "dopants": {"Te": {"effective_coordination_number": 2.95, "oxygen_bond_angstrom": 1.882, "share_of_its_oxygens_on_Si": 0.0, "share_of_its_oxygens_on_Hf": 0.67}, "Ti": {"effective_coordination_number": 4.22, "oxygen_bond_angstrom": 1.853, "share_of_its_oxygens_on_Si": 0.46, "share_of_its_oxygens_on_Hf": 0.5}}, "Si_O_Si_bridges": 39, "oxygens_on_one_Si": 18, "O_O_bonds": 0}, "structure_from_the_learned_potentials": {"cell_angstrom": [10.5, 10.5, 29.0], "elements": "Si O Si O O O O O O Si O O Si O O O Si O O O Si O O O Si O O O O O Si O Si Si Si Si Si Si O O O O O Si Si O O O Si O O Si O Si Si O O Si O Si O O O O Si O O O O O Si O O O O Hf O O O O Hf O O Hf O Hf Hf O O O O O Hf O Hf O Hf O Hf Hf Hf O Hf O Hf O Hf O Hf O O Hf O O Hf O Hf O O O O O O Hf Hf Hf Hf O O O O Hf O O O O O O O O O Hf O O Te Te O Ti O Ti O O O O O Ti O Ti Ti O O Ti O O O O O O", "tags": "110101100111101110000000111110101111000111001001001010011001101110010001122221121222121211112112111212122211222112112211121112211222222211112212111111111111111111111111", "positions_angstrom": [[9.923, 2.764, 13.213], [9.806, 0.193, 11.585], [9.562, 9.841, 6.343], [1.48, 7.558, 15.9], [8.583, 8.67, 5.735], [0.488, 3.404, 12.149], [2.87, 2.381, 11.22], [3.155, 3.699, 7.898], [9.185, 4.072, 5.638], [3.079, 6.319, 10.837], [2.448, 10.431, 9.867], [0.647, 8.426, 9.307], [7.212, 8.083, 9.585], [2.905, 9.26, 7.631], [2.896, 7.751, 10.043], [6.789, 3.596, 10.131], [2.213, 8.957, 9.182], [1.441, 1.63, 7.334], [7.373, 2.01, 5.818], [2.531, 6.176, 7.348], [7.741, 3.559, 6.269], [5.068, 5.57, 7.628], [2.299, 7.861, 5.408], [6.284, 1.317, 8.089], [3.047, 0.735, 11.16], [1.131, 3.074, 9.591], [8.664, 8.519, 10.168], [5.272, 3.196, 15.804], [7.123, 0.313, 11.853], [8.574, 0.166, 7.36], [5.89, 9.852, 11.447], [7.752, 3.458, 7.925], [2.305, 8.132, 17.196], [7.154, 2.434, 9.046], [4.302, 9.601, 15.58], [8.447, 1.065, 11.361], [7.122, 0.737, 6.833], [2.515, 6.272, 5.731], [0.587, 4.054, 7.354], [2.165, 0.202, 12.403], [8.594, 2.343, 12.383], [3.875, 5.458, 9.732], [2.121, 0.061, 5.43], [1.067, 1.28, 5.765], [0.098, 8.13, 15.185], [4.037, 5.784, 5.254], [10.129, 0.573, 5.431], [0.007, 7.269, 11.628], [3.575, 5.255, 8.182], [0.416, 9.106, 6.855], [6.686, 6.907, 15.002], [7.108, 8.424, 6.434], [9.403, 6.119, 9.544], [5.492, 5.781, 6.068], [1.964, 9.177, 6.305], [6.123, 9.208, 9.972], [4.578, 0.293, 11.359], [1.657, 3.068, 8.07], [7.347, 8.009, 7.994], [1.69, 3.515, 11.04], [6.795, 6.617, 10.183], [6.373, 9.893, 6.275], [3.792, 6.689, 12.198], [1.922, 5.139, 11.113], [9.996, 7.57, 10.11], [0.985, 2.749, 5.056], [1.237, 5.369, 5.182], [8.276, 1.533, 9.826], [6.233, 7.219, 5.802], [6.572, 4.59, 5.742], [0.334, 4.105, 5.753], [9.83, 9.061, 16.251], [10.159, 10.032, 19.592], [2.317, 8.212, 22.124], [0.554, 3.279, 23.939], [4.066, 7.098, 22.41], [5.811, 5.692, 21.925], [1.06, 7.525, 20.267], [2.73, 4.03, 18.689], [7.57, 0.472, 23.875], [4.129, 0.768, 18.759], [4.062, 3.283, 23.937], [0.56, 0.47, 23.881], [4.059, 1.847, 22.412], [3.699, 9.44, 19.725], [0.566, 7.096, 22.417], [9.483, 3.966, 20.203], [7.557, 3.281, 23.934], [1.412, 5.692, 13.758], [3.457, 2.056, 17.111], [6.082, 7.241, 17.806], [9.63, 3.921, 14.318], [9.308, 4.431, 23.512], [4.28, 8.255, 14.74], [5.509, 8.213, 19.486], [2.304, 0.435, 21.927], [8.178, 10.236, 19.974], [5.318, 4.559, 18.645], [6.113, 3.192, 19.855], [2.308, 4.43, 23.512], [1.725, 9.495, 20.1], [5.809, 2.963, 22.117], [2.286, 5.909, 19.713], [4.058, 5.722, 23.878], [0.556, 1.845, 22.41], [4.072, 8.53, 23.939], [9.168, 3.49, 16.434], [7.58, 4.425, 20.2], [5.811, 4.432, 23.506], [7.565, 8.531, 23.936], [5.816, 8.215, 22.115], [1.921, 4.774, 15.364], [0.292, 1.296, 17.118], [9.309, 5.691, 21.931], [1.174, 2.657, 18.49], [7.892, 1.946, 16.119], [9.319, 9.683, 23.508], [9.319, 8.213, 22.123], [4.372, 2.014, 20.264], [4.1, 6.927, 20.323], [7.406, 8.386, 20.225], [0.57, 8.528, 23.944], [5.956, 10.116, 18.804], [10.134, 5.916, 13.0], [5.218, 7.107, 13.488], [7.561, 1.847, 22.406], [5.818, 9.68, 23.507], [0.381, 2.384, 20.335], [5.694, 10.375, 16.009], [5.813, 0.438, 21.925], [7.557, 5.724, 23.884], [7.565, 7.098, 22.411], [4.062, 0.472, 23.88], [2.307, 2.959, 22.127], [9.314, 0.438, 21.92], [2.302, 5.687, 21.928], [2.114, 0.88, 19.103], [8.339, 10.498, 17.951], [1.308, 9.093, 18.039], [3.366, 0.238, 14.915], [0.56, 5.72, 23.889], [2.317, 9.681, 23.512], [3.62, 5.144, 16.258], [9.308, 2.965, 22.118], [6.196, 3.484, 14.112], [7.559, 6.921, 16.618], [0.502, 4.995, 19.579], [7.908, 5.19, 10.294], [9.638, 6.927, 14.672], [3.772, 1.993, 15.107], [2.705, 6.868, 18.047], [5.897, 2.035, 18.122], [5.342, 5.006, 13.513], [0.65, 4.009, 16.686], [9.428, 3.159, 18.368], [4.224, 3.908, 17.426], [7.91, 5.028, 16.65], [0.5, 10.499, 12.944], [10.244, 10.221, 17.639], [3.582, 9.157, 16.991], [7.572, 1.68, 20.314], [6.856, 0.836, 17.106], [5.905, 8.639, 12.499], [0.026, 1.448, 13.937], [4.97, 2.158, 13.575], [8.507, 5.188, 11.962], [2.461, 3.049, 14.593], [0.511, 9.004, 13.913]]}, "structure_after_r2SCAN": {"cell_angstrom": [10.5, 10.5, 29.0], "elements": "Si O Si O O O O O O Si O O Si O O O Si O O O Si O O O Si O O O O O Si O Si Si Si Si Si Si O O O O O Si Si O O O Si O O Si O Si Si O O Si O Si O O O O Si O O O O O Si O O O O Hf O O O O Hf O O Hf O Hf Hf O O O O O Hf O Hf O Hf O Hf Hf Hf O Hf O Hf O Hf O Hf O O Hf O O Hf O Hf O O O O O O Hf Hf Hf Hf O O O O Hf O O O O O O O O O Hf O O Te Te O Ti O Ti O O O O O Ti O Ti Ti O O Ti O O O O O O", "tags": "110101100111101110000000111110101111000111001001001010011001101110010001122221121222121211112112111212122211222112112211121112211222222211112212111111111111111111111111", "positions_angstrom": [[9.867, 2.755, 13.252], [9.721, 0.205, 11.632], [9.562, 9.841, 6.343], [1.216, 7.602, 16.028], [8.583, 8.67, 5.735], [0.418, 3.342, 12.149], [2.79, 2.282, 11.302], [3.155, 3.699, 7.898], [9.185, 4.072, 5.638], [3.06, 6.276, 10.856], [2.41, 10.374, 9.902], [0.621, 8.377, 9.308], [7.187, 8.083, 9.586], [2.905, 9.26, 7.631], [2.86, 7.705, 10.053], [6.742, 3.615, 10.116], [2.191, 8.916, 9.185], [1.441, 1.63, 7.334], [7.373, 2.01, 5.818], [2.531, 6.176, 7.348], [7.741, 3.559, 6.269], [5.068, 5.57, 7.628], [2.299, 7.861, 5.408], [6.284, 1.317, 8.089], [2.973, 0.639, 11.233], [1.146, 3.066, 9.597], [8.637, 8.514, 10.172], [5.039, 3.259, 15.968], [7.046, 0.311, 11.896], [8.574, 0.166, 7.36], [5.848, 9.798, 11.51], [7.752, 3.458, 7.925], [2.044, 8.12, 17.33], [7.136, 2.447, 9.047], [4.057, 9.576, 15.683], [8.364, 1.082, 11.418], [7.122, 0.737, 6.833], [2.515, 6.272, 5.731], [0.587, 4.054, 7.354], [2.076, 0.075, 12.455], [8.507, 2.356, 12.452], [3.864, 5.442, 9.736], [2.121, 0.061, 5.43], [1.067, 1.28, 5.765], [-0.16, 8.166, 15.318], [4.037, 5.784, 5.254], [10.129, 0.573, 5.431], [-0.061, 7.306, 11.68], [3.575, 5.255, 8.182], [0.416, 9.106, 6.855], [6.447, 6.944, 15.215], [7.108, 8.424, 6.434], [9.374, 6.091, 9.61], [5.492, 5.781, 6.068], [1.964, 9.177, 6.305], [6.09, 9.186, 10.02], [4.499, 0.186, 11.47], [1.657, 3.068, 8.07], [7.347, 8.009, 7.994], [1.655, 3.46, 11.08], [6.762, 6.616, 10.176], [6.373, 9.893, 6.275], [3.756, 6.677, 12.222], [1.945, 5.07, 11.17], [9.963, 7.558, 10.139], [0.985, 2.749, 5.056], [1.237, 5.369, 5.182], [8.223, 1.549, 9.878], [6.233, 7.219, 5.802], [6.572, 4.59, 5.742], [0.334, 4.105, 5.753], [9.564, 9.084, 16.393], [9.913, 10.028, 19.756], [2.037, 8.244, 22.291], [0.274, 3.311, 24.106], [3.786, 7.13, 22.578], [5.531, 5.724, 22.092], [0.79, 7.546, 20.43], [2.457, 4.035, 18.873], [7.29, 0.504, 24.043], [3.886, 0.783, 18.906], [3.782, 3.315, 24.104], [0.28, 0.502, 24.049], [3.779, 1.88, 22.579], [3.434, 9.451, 19.862], [0.286, 7.128, 22.584], [9.19, 3.976, 20.362], [7.277, 3.313, 24.102], [1.22, 5.698, 13.806], [3.25, 2.079, 17.25], [5.89, 7.164, 17.994], [9.608, 3.887, 14.405], [9.028, 4.463, 23.679], [4.096, 8.313, 14.728], [5.255, 8.195, 19.624], [2.024, 0.467, 22.094], [7.938, 10.238, 20.156], [5.057, 4.519, 18.728], [5.851, 3.185, 19.972], [2.027, 4.462, 23.679], [1.48, 9.523, 20.253], [5.529, 2.995, 22.284], [2.0, 5.936, 19.881], [3.778, 5.754, 24.045], [0.275, 1.877, 22.577], [3.792, 8.563, 24.106], [8.98, 3.392, 16.55], [7.29, 4.438, 20.354], [5.53, 4.464, 23.673], [7.285, 8.563, 24.104], [5.536, 8.247, 22.282], [1.609, 4.674, 15.387], [-0.021, 1.327, 17.293], [9.028, 5.723, 22.098], [0.894, 2.688, 18.671], [7.676, 1.871, 16.252], [9.038, 9.716, 23.675], [9.039, 8.245, 22.29], [4.123, 2.022, 20.412], [3.819, 6.944, 20.487], [7.136, 8.393, 20.403], [0.29, 8.56, 24.111], [5.676, 10.068, 18.931], [9.956, 6.02, 13.08], [5.102, 7.117, 13.575], [7.281, 1.879, 22.573], [5.538, 9.712, 23.674], [0.086, 2.39, 20.499], [5.431, 10.369, 16.136], [5.533, 0.47, 22.092], [7.276, 5.756, 24.051], [7.285, 7.13, 22.578], [3.782, 0.504, 24.047], [2.027, 2.991, 22.294], [9.034, 0.47, 22.088], [2.022, 5.719, 22.096], [1.867, 0.912, 19.25], [8.088, 10.474, 18.147], [1.084, 9.126, 18.178], [3.097, 0.238, 15.095], [0.28, 5.752, 24.056], [2.037, 9.713, 23.679], [3.226, 5.154, 16.354], [9.028, 2.998, 22.286], [6.03, 3.494, 14.33], [7.348, 6.82, 16.798], [0.228, 4.986, 19.753], [7.862, 5.196, 10.337], [9.414, 6.938, 14.795], [3.598, 1.974, 15.238], [2.404, 6.862, 18.207], [5.706, 1.97, 18.279], [5.224, 5.006, 13.662], [0.438, 3.937, 16.836], [9.147, 3.208, 18.506], [3.878, 3.953, 17.541], [7.667, 4.921, 16.664], [0.392, 10.46, 12.995], [9.988, 10.219, 17.798], [3.369, 9.056, 17.08], [7.32, 1.69, 20.481], [6.624, 0.78, 17.247], [5.916, 8.575, 12.562], [-0.049, 1.425, 13.975], [4.845, 2.14, 13.768], [8.394, 5.217, 12.043], [2.286, 2.996, 14.663], [0.246, 9.006, 14.025]]}, "run_times": ["melt and quench of 2 cells with the learned potential PET-MAD, 64 runs (168 atoms): 2,744 to 5,994 s each on 4 vCPUs (AMD EPYC, Intel Xeon).", "r²SCAN relaxation, 128 runs (168 atoms): 97 to 1,153 s each on 16 vCPUs (AMD EPYC, Intel Xeon).", "HSE06 single point, 4 runs (168 atoms): 422 to 689 s each on 16 vCPUs (AMD EPYC, Intel Xeon)."]}